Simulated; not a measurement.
{"reaction": "NbCl4(OtBu) → NbCl4 + OtBu", "what": "Loss of OtBu from (tert-butoxo)tetrachloroniobium as a radical, in the gas", "ligands": {"OtBu": "tert-butoxo"}, "about": "Each species is calculated as one uncharged molecule in vacuum, in its lowest form found, whatever its form in a real solid, liquid or vapour. Molecules are chosen to fill series, and some have never been made.", "series": ["Loss of X from NbCl4X as a radical, in the gas", "Loss of OtBu from Nb(OtBu)Z4 as a radical, in the gas"], "method": {"program": "The DFT code, in Gaussian basis sets, with all electrons and scalar relativity (X2C).", "structures": "Shapes, conformers and spins were searched with the learned potential OrbMol-v2. The lowest few of each spin were then relaxed in PBE0-D3(BJ), which also gave the harmonic vibrations. That used x2c-TZVPPall on C and H, and the energies' basis on other atoms.", "energies": "Single points on those structures, each with a search for lower electronic states, in x2c-TZVPPall (quadruple zeta from K on) with added diffuse functions, and with no counterpoise correction. Open shells are unrestricted, and so is a singlet where that lowers it. Each species has the spin that is lowest in ωB97M-V, which is the main method. ωB97M(2) is a double hybrid. Its second-order term can fail badly for a partly filled d shell, above all in the first row.", "CCSD(T)": "On restricted Hartree–Fock orbitals, in x2c-TZVPPall, plus MP2's change on going to x2c-QZVPPall with added diffuse functions. Hf to Hg instead have cc-pwCVTZ-PP and cc-pwCVQZ-PP, with core potentials. The valence is correlated, with any shells just under it, and the rest is frozen. It isn't extrapolated to a complete basis.", "thermal_terms": "An ideal gas at 1 bar, of rigid rotors with PBE0-D3(BJ)'s unscaled harmonic vibrations. The entropy of modes under about 100 cm⁻¹ is damped by Grimme's formula. Only one conformer counts, so entropies and free energies of floppy molecules are rough. All the methods share these terms, and the spin–orbit shift.", "charges_and_bond_orders": "Intrinsic charges and spin populations come from the DFT code's own form of intrinsic atomic orbitals, and bond orders are Wiberg–Mayer indices in similar orbitals.", "spin_orbit_coupling": "Its shift is that of self-consistent two-component PBE0, in a triple-zeta basis with spin–orbit core potentials on heavy atoms. A light degenerate radical has its first-order lowering instead, and a free F, Cl or Br atom has its hydride's shift plus that lowering (an atom's from the DFT code's built-in PBE atom)."}, "check_against_measurements": "This reaction counts as unchecked, as the check had too few cases like it. On 30 measured transition metals' bond enthalpies (nearly all to F, Cl or methyl, and none of them to Zr or Hf), ωB97M-V is off by a mean of 18 kJ/mol (4.8%), and passes the marks that were set beforehand.", "check_of_the_search": "Of 139 random reactions that were searched again, with 2.5 times the effort and other random starts, 0 of 263 species and 2 of 32 saddles came out over 4 kJ/mol lower. The largest fall in a barrier was 41 kJ/mol (13%). The reaction enthalpies moved by a mean of 0.1 kJ/mol (0.04%). That leaves out 1 whose repeat hadn't ended.", "products_less_reactants": {"enthalpy_at_298_K_kJ_per_mol": {"ωB97M-V": 322.3, "PBE0-D3(BJ)": 321.2, "r²SCAN-D4": 333.1, "ωB97M(2)": 346.8, "CCSD(T)": 346.1}, "agreement": "The 5 values agree on its sign. They span 26 kJ/mol, or 8% of ωB97M-V's.", "its_parts_kJ_per_mol": {"ωB97M-V electronic energy": 332.8, "spin–orbit shift": -1.0, "PBE0-D3(BJ) zero-point energy": -10.1, "heating to 298 K": 0.6}, "PBE0-D3(BJ)_entropy_at_298_K_J_per_mol_K": 183, "ωB97M-V_Gibbs_energy_at_1_bar_kJ_per_mol": {"298 K": 268, "500 K": 229, "700 K": 191}, "D3(BJ)_dispersion's_part_of_PBE0's_value_kJ_per_mol": 20.8}, "the_broken_bond_in_PBE0-D3(BJ)": {"ligand": "OtBu", "distances_Å": {"Nb–O": 1.782}, "bond_order": 1.29, "relaxed_force_constant_N_per_m": 514, "ligand's_intrinsic_charge_e": -0.06, "ligand's_Bader_charge_e": -0.36, "electronic_energy_to_part_the_unrelaxed_fragments_kJ_per_mol": 473, "their_relaxation_afterwards_kJ_per_mol": {"the rest": -131, "the ligand": -10}}, "ceilings_on_the_rate": {"method": "A rough ceiling, as no path was searched: the equilibrium constant, times the rate at which the two products would rejoin if every collision of hard spheres 5 Å across did so, and at most kT/h. A barrier to rejoining, a change of spin or the need to line up makes the real rate lower, perhaps by powers of ten. It's the forward rate alone, in the high-pressure limit, so a small molecule at a reactor's pressure can be far slower, and a surface far faster. The rates aren't checked against measurements, and an error of 10 kJ/mol changes one 8-fold at 300 °C. The methods share their entropies, whose error can be tenfold too, and isn't in the spread.", "200 °C": {"log10_of_the_rate_per_s": {"ωB97M-V": -16.1, "PBE0-D3(BJ)": -16.0, "r²SCAN-D4": -17.3, "ωB97M(2)": -18.8, "CCSD(T)": -18.8}, "spread_across_methods_in_powers_of_ten": 2.8, "in_ωB97M-V": {"set_by": "the products' parting", "ΔH_kJ_per_mol": 320, "log10_of_the_prefactor_of_exp(−ΔH/RT)_per_s": 19.2}}, "300 °C": {"log10_of_the_rate_per_s": {"ωB97M-V": -9.9, "PBE0-D3(BJ)": -9.8, "r²SCAN-D4": -10.9, "ωB97M(2)": -12.2, "CCSD(T)": -12.1}, "spread_across_methods_in_powers_of_ten": 2.3, "in_ωB97M-V": {"set_by": "the products' parting", "ΔH_kJ_per_mol": 319, "log10_of_the_prefactor_of_exp(−ΔH/RT)_per_s": 19.2}}, "400 °C": {"log10_of_the_rate_per_s": {"ωB97M-V": -5.6, "PBE0-D3(BJ)": -5.5, "r²SCAN-D4": -6.4, "ωB97M(2)": -7.5, "CCSD(T)": -7.4}, "spread_across_methods_in_powers_of_ten": 2.0, "in_ωB97M-V": {"set_by": "the products' parting", "ΔH_kJ_per_mol": 318, "log10_of_the_prefactor_of_exp(−ΔH/RT)_per_s": 19.1}}}, "species": [{"species": "NbCl4(OtBu)", "name": "(tert-butoxo)tetrachloroniobium", "formula": "C4H9Cl4NbO", "spin": "singlet", "starts_relaxed": {"by the learned potential": 32, "by DFT, until clearly higher": 3}, "in_PBE0-D3(BJ)": {"bonds_to_the_centre": [{"ligand": "Cl", "count": 2, "distances_Å": {"Nb–Cl": 2.301}, "bond_order": 0.95, "relaxed_force_constant_N_per_m": 203, "ligand's_intrinsic_charge_e": -0.32}, {"ligand": "Cl", "count": 1, "distances_Å": {"Nb–Cl": 2.346}, "bond_order": 0.85, "relaxed_force_constant_N_per_m": 180, "ligand's_intrinsic_charge_e": -0.38}, {"ligand": "Cl", "count": 1, "distances_Å": {"Nb–Cl": 2.332}, "bond_order": 0.88, "relaxed_force_constant_N_per_m": 197, "ligand's_intrinsic_charge_e": -0.35}, {"ligand": "OtBu", "count": 1, "distances_Å": {"Nb–O": 1.782}, "bond_order": 1.29, "relaxed_force_constant_N_per_m": 514, "ligand's_intrinsic_charge_e": -0.06}], "angles_degrees": {"Cl–Nb–Cl": [88, 133, 170], "Cl–Nb–O": [94, 96, 113]}, "centre's_charge_e": {"intrinsic": 1.42, "Bader": 2.56}, "dipole_moment_D": 5.22, "highest_filled_level_eV": -8.33, "orbital_gap_eV": 4.64, "zero_point_energy_kJ_per_mol": 344.3, "entropy_at_298_K_J_per_mol_K": 518, "strongest_harmonic_infrared_bands_[cm⁻¹,km/mol]": [[384, 215], [394, 58], [419, 150], [1041, 699], [1188, 100]], "atoms_Å": "Nb 0.000 0.000 0.000; Cl 0.336 0.302 2.256; Cl 1.376 -0.621 -1.736; Cl -0.293 -2.283 0.452; Cl 0.694 2.202 -0.328; C -3.156 -0.985 -1.906; C -3.095 0.056 -0.807; C -3.760 -0.418 0.470; C -3.610 1.407 -1.260; O -1.694 0.247 -0.495; H -2.712 -1.922 -1.571; H -2.625 -0.639 -2.793; H -4.197 -1.168 -2.175; H -3.653 0.327 1.258; H -3.318 -1.356 0.806; H -4.823 -0.580 0.287; H -3.495 2.148 -0.469; H -4.669 1.326 -1.510; H -3.070 1.749 -2.143"}}, {"species": "NbCl4", "name": "niobium tetrachloride", "formula": "Cl4Nb", "spin": "doublet", "⟨S²⟩_in_ωB97M-V": 0.753, "starts_relaxed": {"by the learned potential": 16, "by DFT, until clearly higher": 5}, "in_PBE0-D3(BJ)": {"bonds_to_the_centre": [{"ligand": "Cl", "count": 4, "distances_Å": {"Nb–Cl": 2.266}, "bond_order": 1.05, "relaxed_force_constant_N_per_m": 267, "ligand's_intrinsic_charge_e": -0.29}], "angles_degrees": {"Cl–Nb–Cl": [106, 118]}, "centre's_charge_e": {"intrinsic": 1.18, "Bader": 2.12}, "centre's_intrinsic_spin_population": 0.91, "dipole_moment_D": 0.0, "highest_filled_level_eV": -6.36, "orbital_gap_eV": 2.58, "zero_point_energy_kJ_per_mol": 13.0, "entropy_at_298_K_J_per_mol_K": 378, "strongest_harmonic_infrared_bands_[cm⁻¹,km/mol]": [[109, 4], [415, 103], [442, 233]], "atoms_Å": "Nb 0.000 0.000 0.000; Cl 0.593 -2.025 -0.827; Cl -2.192 0.345 0.462; Cl 0.523 1.496 -1.620; Cl 1.076 0.185 1.986"}}, {"species": "OtBu", "name": "tert-butoxyl radical", "formula": "C4H9O", "smiles": "CC(C)(C)[O]", "spin": "doublet", "⟨S²⟩_in_ωB97M-V": 0.754}], "run_times": ["search over shapes, conformers and spins, with the learned potential OrbMol-v2, 3 runs (5 to 19 atoms): 17 to 144 s each on 4 vCPUs (AMD EPYC, Intel Xeon).", "PBE0-D3(BJ) relaxations and vibrations, in the DFT code (19 atoms): 1,042 s on 8 vCPUs (AMD EPYC).", "single points in four functionals, with PBE0's charges and bond orders, in the DFT code (19 atoms): 224 s on 8 vCPUs (AMD EPYC).", "PBE0-D3(BJ) relaxations and vibrations, in the DFT code, 2 runs (5 to 14 atoms): 50 to 1,064 s each on 4 vCPUs (AMD EPYC).", "single points in four functionals, with PBE0's charges and bond orders, in the DFT code, 2 runs (5 to 14 atoms): 85 to 100 s each on 4 vCPUs (AMD EPYC).", "PBE0 single points without and with spin–orbit coupling, in the DFT code (19 atoms): 52 s on 8 vCPUs (AMD EPYC).", "CCSD(T) in a triple-zeta basis, and MP2 in a quadruple-zeta one, in the DFT code (19 atoms): 30 s on one H100.", "PBE0 single points without and with spin–orbit coupling, in the DFT code, 2 runs (5 to 14 atoms): 50 to 57 s each on 4 vCPUs (AMD EPYC).", "CCSD(T) in a triple-zeta basis, and MP2 in a quadruple-zeta one, in the DFT code (5 atoms): 465 s on 8 vCPUs (AMD EPYC).", "CCSD(T) in a triple-zeta basis, and MP2 in a quadruple-zeta one, in the DFT code (14 atoms): 158 s on 16 vCPUs (AMD EPYC).", "PBE0-D3(BJ) single points of the two unrelaxed fragments, in the DFT code (5 atoms): 19 s on 8 vCPUs (AMD EPYC)."]}